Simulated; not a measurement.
{"step": "SiH2I2* → SiHI2* + H*", "covered_by": "CH2CHCH2*, 3 in the cell, or 2.9 a nm²", "face": "δ-Ni₂Si(100)", "about": "Part of a network of reactions for the thermal atomic layer deposition of Ni2Si on itself. The slab was cut from the crystal at rev-vdW-DF2's lattice (a = 5.016, b = 3.715, c = 7.040 Å), and is 6.9 Å thick, with its lowest 44% of atoms held and Ni outermost. In rev-vdW-DF2 it had the lowest surface energy, by only 1 to 3%, of 57 endings of 9 low-index faces that aren't polar, each in its smallest cell, at chemical potentials midway between those of the film's equilibria with its two neighbouring solids. In rev-vdW-DF2's tests of this slab with Cl, CO and an adatom, a finer k-mesh than the energies' moved an energy of adsorption by up to 0.007 eV (0.5%), a wider cell (where the site was the same) by 0.009 eV (0.7%), and more held layers by 0.07 eV (5.0%), where the percentages are of those energies' mean size. The film is taken to be this form of the crystal, though it may grow in another, or be amorphous.", "method": "Plane-wave PAW DFT in our DFT code. rev-vdW-DF2 made the structures and vibrations, from starts that learned potentials proposed, and r²SCAN+rVV10, optB88-vdW and RPBE are single points on those structures. optB88-vdW is close kin to rev-vdW-DF2, so their agreement shows little. RPBE has no dispersion, so it binds large fragments too weakly, to the slab and to each other. A star marks what is adsorbed. Energies are electronic, with no zero-point energy unless they say so. PET-MAD ran with D3 dispersion. The slab is Ni48Si24, with its lowest 32 atoms held, in a cell of 1.05 nm² by 25 Å, with a dipole correction. Its k-mesh is 2×2 shifted for structures and 3×3 for energies, which are extrapolated from a Gaussian smearing of 0.2 eV. Each energy had a search for lower electronic states. rev-vdW-DF2's also tested for a magnet, and the other methods have spin only where it found one. In a bond or a structure the slab's atoms are marked (s) and the layer's (l), and z is from the slab's highest atom under the layer alone. Atoms count as bonded within 1.22 times the sum of their covalent radii plus 0.1 Å, and hollows of different stacking aren't told apart. Wavenumbers are with the slab held still, so by the reduced mass the stretch of a bond to one of its atoms is too low, by up to about half where that atom is much the lighter. The layer is held still too, so the stretch of a heavy atom's bond to one of its light atoms can be several times too low. The layer's copies are spectators, and whatever the equation names is added to them. Every structure has that same count, which stay whole on the slab but are arranged anew, and its energy is taken against the layer alone, as its own search arranged it, which needn't be the lowest way. What is added can squeeze the spectators into the rest of a small cell, which can cost more than on a wide face at this coverage. Only a metal atom that is added, bare or in a complex, may bond to spectators, and not if one of its ligands is their like. Any other bond to one counts as another species, and so as another step. Whether such a layer would form, or last at a process's temperature, isn't tested here. Each reactant and product is at its lowest found, in a cell of its own with the whole layer. But SiH2I2* was sought by landing the free molecule, so a lower form may lie behind a barrier. A path may pass through such a form, and the values still count from the given one.", "the_layer_alone_in_rev-vdW-DF2": {"copies_by_their_bonds": {"C to 1 Ni (×3)": 3}}, "search": "The learned potential PET-MAD began 18 scans and 40 guesses with the bonds half made, tried tops in 64 further arrangements of the spectators, and refined the lowest. DFT tried 3 of its lowest paths, and a lower one may exist. Moves between sites, of the spectators too, are taken to be faster than the step.", "known_errors": ["Against 15 barriers of small molecules on Ru, Rh, Ir and NiAl, derived from measurements (three are those of functionals that match molecular beams, one of them RPBE), the mean absolute error was 0.41 eV (46% of the mean size) in rev-vdW-DF2, 0.50 (55%) in r²SCAN+rVV10, 0.35 (39%) in optB88-vdW and 0.16 (18%) in RPBE. On average rev-vdW-DF2 put the 7 from the gas 0.56 eV (77%) too low, the 5 splittings on the surface 0.29 eV (31%) too low and the 3 recombinations 0.28 eV (22%) too high. In rev-vdW-DF2, 29 differences between them of over 0.2 eV (0.87 on average) were 58% off, and 86% had the right sign. So rev-vdW-DF2 missed our pass mark (0.2 eV and 25%, with differences under 50% off and 85% right in sign). RPBE met it. Trends between faces are barely tested. No measured case had a halogen, a precursor or a large ligand, or was on Mo or a silicide.", "That check is of clean faces. Among spectators only two values were checked, water's binding among O on Ru and CO's barrier to burning among O on Rh (with 0.44 of a layer, against the measured 0.5), and the mean absolute error was 0.18 eV (20% of the mean size) in rev-vdW-DF2, 0.33 (37%) in r²SCAN+rVV10, 0.18 (21%) in optB88-vdW and 0.27 (30%) in RPBE. These are too few for a pass.", "A lower arrangement may exist. A fragment that is no step's reactant has seldom had such a start.", "Of 161 random states and tops on covered faces, a search twice as long from another seed found one lower by over 0.1 eV for 29 (18%), by 1.12 eV at most, and only a higher one for 25. It found one for 1 of the 2 that had none.", "In 14 random cases with no spin in the narrower cells, VASP's r²SCAN+rVV10 gave the saddles' heights over their two ends within 0.008 eV of this program's on average (1.0% of their mean size), and 0.04 eV at worst."], "outcome": "The top is a saddle that was converged on DFT's forces, with a negative curvature along its mode. DFT relaxations from its two sides gave the structures before and after it. Those could stop at 0.05 eV/Å, so either may be a shelf and no true minimum.", "top_above_the_reactants_eV": {"covered": {"rev-vdW-DF2": 0.06, "r²SCAN+rVV10": 0.1, "optB88-vdW": 0.06, "RPBE": 0.08, "range": "0.04 eV, of values near zero (0.04 eV without RPBE)"}, "clean": {"rev-vdW-DF2": 0.17, "r²SCAN+rVV10": 0.1, "optB88-vdW": 0.24, "RPBE": -0.07}}, "top_above_the_free_molecule_eV": {"covered": {"rev-vdW-DF2": -1.34, "r²SCAN+rVV10": -1.54, "optB88-vdW": -1.32, "RPBE": 0.04, "range": "1.58 eV, 149% of their mean size (0.22 eV without RPBE)", "signs": "differ, but only by RPBE's"}, "clean": {"rev-vdW-DF2": -2.46, "r²SCAN+rVV10": -2.76, "optB88-vdW": -2.28, "RPBE": -1.42}}, "top_above_the_products_eV": {"covered": {"rev-vdW-DF2": 0.55, "r²SCAN+rVV10": 0.68, "optB88-vdW": 0.37, "RPBE": -0.06, "range": "0.74 eV, 178% of their mean size (0.31 eV without RPBE)"}, "clean": {"rev-vdW-DF2": 0.45, "r²SCAN+rVV10": 0.55, "optB88-vdW": 0.4, "RPBE": 0.3}}, "reaction_energy_eV": {"covered": {"rev-vdW-DF2": -0.48, "r²SCAN+rVV10": -0.58, "optB88-vdW": -0.32, "RPBE": 0.14, "range": "0.72 eV, 189% of their mean size (0.26 eV without RPBE)", "signs": "differ, but only by RPBE's"}}, "rise_of_the_top_from_the_clean_face_eV": {"rev-vdW-DF2": 1.12, "r²SCAN+rVV10": 1.21, "optB88-vdW": 0.96, "RPBE": 1.46, "range": "0.50 eV, 42% of their mean size (0.25 eV without RPBE)", "signs": "agree"}, "entrance": "PET-MAD pressed the molecule through the layer onto the slab and lifted it off in several ways, and DFT relaxed only the highest point of the lowest one or two, with the height of its centre held and springs that keep its bonds from stretching far, which can raise it. A point whose layer then moved by over 0.8 Å is passed over, so the easiest way in may be lower. It lay 5.3 Å from the slab, and at -0.30 eV against the free molecule in rev-vdW-DF2. So no clear barrier over the gas was seen, but the potential may hide one further in. The layer moved by up to 0.3 Å in that relaxation, so a point further in may lie higher.", "rates": {"about": "By transition-state theory, at kT/h over the highest in free energy of the top and the two sides, with no tunnelling, diffusion or count of equivalent paths. Where two fragments meet, a constant is per site, and is to be multiplied by both coverages. The adsorbate's atoms vibrate harmonically on a rigid slab, with imaginary modes and those under 50 cm⁻¹ raised to that, which understates the entropy of what is loosely bound. They leave out the layer's own vibrations and the entropy of its arrangements.", "°C": [200, 300, 400], "forward": {"rev-vdW-DF2_zero_point_change_to_the_top_eV": -0.03, "rev-vdW-DF2_prefactor_over_the_top_at_300_°C_per_s": "1.0e+13", "log10_rate_constant_per_s": {"rev-vdW-DF2": [12.6, 12.7, 12.8], "r²SCAN+rVV10": [12.3, 12.4, 12.6], "optB88-vdW": [12.7, 12.8, 12.8], "RPBE": [10.8, 11.2, 11.5], "range": [1.9, 1.6, 1.3], "range_without_RPBE": [0.4, 0.4, 0.2]}}, "backward": {"rev-vdW-DF2_zero_point_change_to_the_top_eV": -0.07, "rev-vdW-DF2_prefactor_over_the_top_at_300_°C_per_s": "2.0e+13", "log10_rate_constant_per_s": {"rev-vdW-DF2": [8.2, 9.2, 9.8], "r²SCAN+rVV10": [6.8, 8.0, 8.8], "optB88-vdW": [10.0, 10.7, 11.1], "RPBE": [13.0, 13.1, 13.1], "range": [6.2, 5.1, 4.3], "range_without_RPBE": [3.2, 2.7, 2.3]}}, "from_the_gas": {"about": "Of an ideal gas that is trapped at every collision, and then either leaves or takes this step, on 15 sites a nm². It assumes a free way to where the path begins, which may be a ready hole in the layer, so the real chance may be orders of magnitude lower.", "collisions_per_site_and_s_at_10_Pa": [4800.0, 4400.0, 4000.0], "log10_chance_per_collision_if_the_way_in_is_free": {"rev-vdW-DF2": [0.0, 0.0, 0.0], "r²SCAN+rVV10": [0.0, 0.0, 0.0], "optB88-vdW": [0.0, 0.0, 0.0], "RPBE": [-6.3, -5.9, -5.6], "range": [6.3, 5.9, 5.6], "range_without_RPBE": [0.0, 0.0, 0.0]}}}, "in_rev-vdW-DF2": {"apart": {"SiH2I2*": "Si to 2 Ni; H to 1 Ni (×2); I to 1 Ni", "H*": "H to 2 Ni", "SiHI2*": "I to 1 Ni (×2); Si to 3 Ni and 2 Si"}, "along_the_path": {"before": {"eV_against_the_top_on_the_structures_mesh": -0.07, "parting_Si2–H3_Å": 1.78, "bonded": "Si to 2 Ni; H to 1 Ni (×2); I to 1 Ni"}, "top": {"eV_against_the_top_on_the_structures_mesh": 0.0, "parting_Si2–H3_Å": 2.44, "bonded": "Si to 2 Ni; H to 1 Ni (×2); I to 1 Ni"}, "after": {"eV_against_the_top_on_the_structures_mesh": -0.03, "parting_Si2–H3_Å": 2.84, "bonded": "Si to 2 Ni; H to 1 Ni and 1 Si; H to 1 Ni; I to 1 Ni"}}, "at_the_top": {"bonds_to_the_slab_Å": {"Si2–Ni(s)": [2.19, 2.28], "H3–Ni(s)": [1.5], "H4–Ni(s)": [1.62], "I5–Ni(s)": [2.55]}, "own_bonds_Å": {"I1–Si2": 2.5, "Si2–H4": 1.69, "Si2–I5": 2.64}, "bader_charge_e": -0.16, "bader_charges_e": {"I1": -0.46, "Si2": 1.23, "H3": -0.18, "H4": -0.46, "I5": -0.3}, "work_function_eV": {"the_layer_alone": 4.24, "with_it": 4.52}, "wavenumbers_cm-1": "281i 29 43 57 74 103 107 240 262 361 407 461 1002 1475 1818", "to_the_nearest_spectators_Å": ["I5–H(l) 3.03", "I5–H(l) 3.12", "I5–C(l) 3.66"], "structure_Å": "I1 0.00 0.00 3.82; Si2 -1.04 0.35 1.57; H3 -2.29 -1.71 1.17; H4 0.02 1.59 1.12; I5 -3.17 1.76 2.23; Ni(s) 0.10 0.87 -0.33; Ni(s) -1.61 -1.05 0.00; Ni(s) -4.15 1.64 -0.12; H(l) -1.20 4.00 1.72; H(l) -4.34 4.60 1.66; C(l) -5.41 -0.94 3.28"}}, "notes": ["Where a top lies below the reactants or the products, the barrier is only the rise to the higher of those."], "doubts": ["Some of these results are doubtful; see the notes after them."], "notes_on_the_results": {"doubts": ["On PET-MAD 14 of 56 starts of SiH2I2* broke up, so it may split where it reaches the slab, as most of those starts put it in a ready hole in the layer. Its state is only the lowest that stayed whole.", "In rev-vdW-DF2 2 of 5 starts of SiH2I2* on the clean face didn't stay as they were. The lowest of those became SiHI2* + H*, 0.02 eV below the given state, which may be short-lived.", "On PET-MAD 56 of 112 starts of SiH2I2* on the clean face broke up, so it may split as it lands. Its state is only the lowest that stayed whole.", "In rev-vdW-DF2 1 of 6 starts of SiHI2* on the clean face didn't stay as they were. The lowest of those became SiHI* + I*, 0.05 eV below the given state, which may be short-lived."]}, "run_times": ["a search for a fragment's layers with the learned potential PET-MAD (152 atoms): 7,235 s on 16 vCPUs (AMD EPYC).", "anneals by molecular dynamics, and relaxations with a learned potential, and not DFT (96 atoms): 108 s on one shared H100.", "relaxations with a learned potential, and not DFT (96 atoms): 2 s on one shared H100.", "rev-vdW-DF2 relaxation of a slab in our DFT code, 5 runs (96 atoms): 134 to 288 s each on 16 vCPUs (AMD EPYC).", "rev-vdW-DF2 single point on a slab in our DFT code, with a search for lower electronic states, 3 runs (96 to 101 atoms): 38 to 431 s each on 16 vCPUs (AMD EPYC).", "a search for a fragment's poses with the learned potential PET-MAD (77 atoms): 854 s on 16 vCPUs (Intel Xeon).", "a search for a step's saddles with the learned potential PET-MAD, 2 runs (77 to 101 atoms): 469 to 1,215 s each on 16 vCPUs (AMD EPYC, Intel Xeon).", "a search for a fragment's poses among spectators with the learned potential PET-MAD (101 atoms): 1,207 s on 16 vCPUs (Intel Xeon).", "rev-vdW-DF2 search for a saddle and its ends in our DFT code, with the learned potential PET-MAD choosing the steps (101 atoms): 619 s on 16 vCPUs (AMD EPYC).", "r²SCAN+rVV10 single point on a slab in our DFT code, with a search for lower electronic states, 2 runs (96 to 101 atoms): 176 to 183 s each on 16 vCPUs (AMD EPYC).", "optB88-vdW single point on a slab in our DFT code, with a search for lower electronic states, 2 runs (96 to 101 atoms): 43 to 65 s each on 16 vCPUs (AMD EPYC).", "RPBE single point on a slab in our DFT code, with a search for lower electronic states, 2 runs (96 to 101 atoms): 63 to 150 s each on 16 vCPUs (AMD EPYC, Intel Xeon).", "rev-vdW-DF2 force constants of an adsorbate by finite differences in our DFT code (101 atoms): 1,326 s on 16 vCPUs (Intel Xeon)."]}